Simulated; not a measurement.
{"property": "formation energy and charge levels of a defect in a 2D semiconductor or insulator", "host": "monolayer MoS₂ (2H)", "formula": "MoS2", "defect": "C on a site of S", "symbol": "C_S", "series": ["Atoms on a site of S, in monolayer MoS₂, with what is put in changing", "Monolayers with C on the site of an anion, with the host changing", "C_S in monolayer MoS₂, with the biaxial strain changing"], "method": "Plane-wave PAW DFT in our DFT code, on a free-standing monolayer that repeats only in its plane, with no symmetry and no vibrations. r²SCAN+rVV10 made 65 rough relaxations in a cell of 48 sites at one k-point, from different sites, remade bonds, random moves and net spins, and from the lowest neutral shapes among 120 relaxations in the learned potential PET-MAD and in another. r²SCAN+rVV10 relaxed the lowest few at each charge in the main cell of 108 sites at Γ, and HSE06, which has no dispersion here, relaxed the lowest few of those, and each charge's shape at the next. r²SCAN+rVV10 also tried HSE06's lowest. rev-vdW-DF2 relaxed only r²SCAN+rVV10's lowest, or failing that HSE06's. Each of these three functionals has its own lattice, which is held. Forces were brought under 0.025 eV/Å. The charges from −2 to +2 were tried. The screened hybrid is a single point on HSE06's structure. It is r²SCAN with a share of exact exchange that follows the sheet's calculated screening, from 6% at short range to 100% at long range. Spin–orbit coupling is only in the values that name it, which are single points with any moment along the normal. Each listed charge's lowest state in the main cell was tested by our DFT code's search for lower electronic states. A charged cell is corrected to a lone defect by our own form of the dielectric-slab correction (after Komsa and others, Phys. Rev. X 4, 031044), with r²SCAN+rVV10's static polarisabilities and the far atoms' potentials. The large cell has 243 sites.", "lab_check_and_known_error": "This kind missed its lab check for levels, sites and ionisation energies, and passed it for the type of doping. The levels were measured by tunnelling in Mo and W dichalcogenides on substrates, while these sheets are free, and are themselves uncertain by 0.1 to 0.35 eV. With spin–orbit shifts added, HSE06's one-electron levels missed 21 measured depths by 0.30 eV on average (14% of the gap, against a mark of 10%), mostly by being shallower, and ordered 87% of clearly different pairs rightly. Its charge transition levels missed 12 by 0.29 eV (15%), the screened hybrid's by 0.27 (14%), and both ordered only 55% rightly. HSE06 had the measured type of doping in 24 of 26 cases, and the site, shape or spin in 10 of 14, some of them measured on thicker crystals, and two hosts' ionisation energies missed by 3% on average. Before doubtful measurements were set aside those were 25 of 29, 10 of 15 and, for three hosts, 6%. No formation energy was checked against a measurement. In r²SCAN+rVV10, and mostly in Mo and W dichalcogenides, a cell about twice as large moved formation energies and levels by 0.02 eV on average (under 1% of the mean energy or gap), though a shallow carrier's can move by 0.2. In that functional VASP repeated 49 formation energies to 0.02 eV on average (0.7% of their mean size), and 99 levels to under 0.01 eV (0.3% of the gap). In 59 cases from across this kind, a search with three times the starts found an HSE06 state that was over 0.1 eV lower (4% of a typical gap) at 10 of 195 charges, by up to 0.85 eV, though at none in a Mo or W dichalcogenide.", "definitions": "A defect counts as named while its guests stay near their sites and no other atom leaves its own by most of a bond. Other defects of the same atoms, such as swaps, weren't searched in full. Charge transition levels are thermodynamic, between the lowest shapes and spins found at each charge, and include the weakly screened energy of charging a sheet in vacuum. Of the band gaps, only the screened hybrid's and G₀W₀'s have that energy too, so a level just beyond another method's edge (a negative depth) can be inside a free sheet's gap. The screened hybrid's depths can be a few tenths of an eV too large, as its gap is mostly wider than G₀W₀'s and lacks spin–orbit coupling. A substrate or a dielectric would narrow the gap, and make donors and acceptors shallower. A carrier spreads over the cell if its mean weight on the outer half of the atoms is over 60% of that on all. A charge that is only such a carrier isn't counted, and a method that doesn't hold a charge has no value for its levels. A defect that is positive at mid-gap acts as a donor, and one that is negative as an acceptor, while a neutral one may still be a deep trap. There two charges are given where a level lies within 0.1 eV, and a neutral defect's spread carrier counts as given up. The screening length is 2π times the in-plane polarisability. One-electron levels are Kohn–Sham eigenvalues above that method's valence band, aligned by the far atoms with no charge correction. They're among the ten bands on either side of the last filled one, less those that spread over the cell. Without spin or spin–orbit coupling each holds two electrons. HSE06's solid reservoirs have r²SCAN+rVV10's cells, which are scaled to its own minimum unless they hold layers, chains or molecules. In a limit that is rich in one of the host's elements, the monolayer sets the other's, and no further compound is considered. A method in which the monolayer is unstable against its elements has no such limits. Heights count from the bent sheet, and nearest atoms are in Å from the defect's middle, with z along the normal. Moments are Hirshfeld's. A small v is a vacancy.", "notes": ["In HSE06 the level to the charge +2 lies well inside the valence band, and isn't listed.", "In HSE06 the level to the charge -2 lies well inside the conduction band, and isn't listed.", "In the screened hybrid the charge +1 is stable over less than 0.15 eV, which is within the method's error."], "host_values": {"lattice_constants_Å": {"HSE06": [3.15], "r²SCAN+rVV10": [3.172], "rev-vdW-DF2": [3.17]}, "bonds_in_HSE06_Å": {"Mo–S": [2.39]}, "band_gap_eV": {"HSE06": 2.22, "screened hybrid": 2.75, "r²SCAN+rVV10": 1.77, "rev-vdW-DF2": 1.73, "r²SCAN+rVV10 with spin–orbit coupling": 1.73, "G₀W₀ from r²SCAN, on HSE06's structure": 2.49}, "valence_band_from_the_vacuum_eV": {"HSE06": -6.38, "screened hybrid": -6.66, "r²SCAN+rVV10": -6.16, "rev-vdW-DF2": -6.16, "r²SCAN+rVV10 with spin–orbit coupling": -6.12}, "static_screening_length_in_r²SCAN+rVV10_Å": 42.2, "formation_energy_eV_per_formula_unit": {"HSE06": -2.92, "r²SCAN+rVV10": -2.78, "rev-vdW-DF2": -2.68}}, "formation_energy_when_neutral_eV": {"from graphite and α-S": {"HSE06": 3.99, "r²SCAN+rVV10": 3.88, "rev-vdW-DF2": 3.74, "r²SCAN+rVV10 in the large cell": 3.88}, "on the two limits": "They are lower bounds, since a guest's own compounds with the host's elements may form first, which can raise them by several eV.", "Mo-rich, with C from graphite": {"HSE06": 2.53, "r²SCAN+rVV10": 2.49, "rev-vdW-DF2": 2.4}, "S-rich, with C from graphite": {"HSE06": 3.99, "r²SCAN+rVV10": 3.88, "rev-vdW-DF2": 3.74}}, "charge_with_the_Fermi_level_at_mid_gap": {"HSE06": "0", "screened hybrid": "0", "r²SCAN+rVV10": "0", "rev-vdW-DF2": "0"}, "charges_stable_within_the_gap": {"HSE06": [0, -1], "screened hybrid": [1, 0, -1]}, "charge_transition_levels": [{"transition": "(+1/0)", "from_the_vacuum_eV": {"HSE06": -6.61, "screened hybrid": -6.59}, "above_the_valence_band_eV": {"HSE06": -0.23, "screened hybrid": 0.07}, "below_the_conduction_band_eV": {"HSE06": 2.45, "screened hybrid": 2.69}}, {"transition": "(0/-1)", "from_the_vacuum_eV": {"HSE06": -4.84, "screened hybrid": -4.91, "r²SCAN+rVV10": -4.87, "rev-vdW-DF2": -4.84, "r²SCAN+rVV10 with spin–orbit coupling": -4.87, "r²SCAN+rVV10 in the large cell": -4.87}, "above_the_valence_band_eV": {"HSE06": 1.53, "screened hybrid": 1.75, "r²SCAN+rVV10": 1.29, "rev-vdW-DF2": 1.32, "r²SCAN+rVV10 with spin–orbit coupling": 1.25, "r²SCAN+rVV10 in the large cell": 1.29}, "below_the_conduction_band_eV": {"HSE06": 0.69, "screened hybrid": 1.01, "r²SCAN+rVV10": 0.48, "rev-vdW-DF2": 0.41, "r²SCAN+rVV10 with spin–orbit coupling": 0.48, "r²SCAN+rVV10 in the large cell": 0.48}}], "agreement_of_the_methods": "HSE06, r²SCAN+rVV10 and rev-vdW-DF2 agree on the sign of the formation energy from the elements, and span 0.25 eV, or 6% of the largest. HSE06, screened hybrid, r²SCAN+rVV10 and rev-vdW-DF2 agree on its charge at mid-gap. From the vacuum, the 2 functionals' (+1/0) levels span 0.02 eV, or 1% of HSE06's gap. From the vacuum, the 4 functionals' (0/-1) levels span 0.07 eV, or 3% of HSE06's gap.", "states": [{"charge": 1, "method": "HSE06", "net_spin_μB": 1, "structure": "One C lies 0.87 Å inwards and 0.05 Å sideways from a site of S, with 3 Mo at 1.97 and 2.03 (×2) Å.", "largest_moments_μB": ["Mo 0.22", "Mo 0.21", "Mo 0.09", "Mo 0.08", "Mo 0.07"], "Bader_charges_e": ["C -0.86"], "one_electron_levels_in_the_gap_eV": {"HSE06": ["1.85: up, empty, 39% on S, 32% on Mo, 29% on C", "0.35: down, empty, 66% on Mo, 28% on S, 6% on C", "1.85: down, empty, 40% on S, 31% on Mo, 29% on C"]}, "charge_correction_eV": 0.75, "nearest_atoms": ["C 0.00 0.00 0.62", "Mo -0.01 -1.83 -0.11", "Mo 1.60 1.02 -0.10", "Mo -1.60 1.02 -0.10", "S 0.00 0.06 -1.65", "S 3.10 0.05 1.49", "S -3.11 0.05 1.49", "S -1.56 2.76 1.50", "S 1.56 -2.66 1.50", "S 1.55 2.77 1.50", "S -1.56 -2.66 1.50", "Mo 3.15 -1.78 -0.04", "Mo -3.16 -1.78 -0.04"]}, {"charge": 0, "method": "HSE06", "net_spin_μB": 0, "structure": "One C lies 0.77 Å inwards from a site of S, with 3 Mo at 2.00 Å.", "Bader_charges_e": ["C -0.86"], "one_electron_levels_in_the_gap_eV": {"HSE06": ["1.69: empty, 38% on S, 32% on Mo, 30% on C"], "r²SCAN+rVV10 with spin–orbit coupling": ["1.11 (×2): empty"]}, "nearest_atoms": ["C 0.00 0.00 0.72", "Mo 1.58 0.91 -0.11", "Mo 0.00 -1.83 -0.11", "Mo -1.58 0.91 -0.11", "S 0.00 0.00 -1.70", "S -1.55 2.69 1.49", "S 1.56 -2.69 1.49", "S -3.11 0.00 1.49", "S 3.11 0.00 1.49", "S 1.55 2.70 1.49", "S -1.56 -2.69 1.49"]}, {"charge": -1, "method": "HSE06", "net_spin_μB": 1, "structure": "One C lies 0.58 Å inwards from a site of S, with 3 Mo at 2.03 Å.", "largest_moments_μB": ["C 0.49", "S 0.06"], "Bader_charges_e": ["C -0.92"], "one_electron_levels_in_the_gap_eV": {"HSE06": ["0.81: up, filled, 40% on Mo, 33% on S, 27% on C", "2.15: down, empty, 39% on Mo, 37% on S, 24% on C"], "r²SCAN+rVV10 with spin–orbit coupling": ["0.77: filled", "1.64: empty"]}, "charge_correction_eV": 0.77, "nearest_atoms": ["C 0.00 0.00 0.91", "Mo 1.53 0.88 -0.10", "Mo 0.00 -1.77 -0.10", "Mo -1.53 0.88 -0.10", "S 0.00 0.00 -1.75", "S -1.55 2.67 1.49", "S 1.54 -2.68 1.49", "S 3.09 0.00 1.49", "S 1.55 2.68 1.49", "S -3.09 0.00 1.49", "S -1.54 -2.68 1.49"]}], "run_times": ["r²SCAN+rVV10 single point in our DFT code (48 atoms): 16 s on 4 vCPUs (AMD EPYC).", "r²SCAN+rVV10 rough relaxations of the search, up to eight in turn, in our DFT code, 14 runs (48 atoms): 24 to 876 s each on 4 vCPUs (AMD EPYC, Intel Xeon).", "relaxations with a learned potential, and not DFT (48 atoms): 11 s on one shared H100.", "relaxations with the learned potential PET-MAD, and not DFT (48 atoms): 131 s on 16 vCPUs (AMD EPYC).", "r²SCAN+rVV10 single point in our DFT code, 5 runs (108 atoms): 25 to 45 s each on 16 vCPUs (AMD EPYC).", "r²SCAN+rVV10 relaxation in our DFT code, 8 runs (108 atoms): 36 to 470 s each on 16 vCPUs (AMD EPYC, Intel Xeon).", "HSE06 single point in our DFT code (108 atoms): 13 s on one H200.", "HSE06 relaxation in our DFT code, 5 runs (108 atoms): 13 to 20 s each on one H200.", "HSE06 relaxation in our DFT code, 3 runs (108 atoms): 182 to 540 s each on 16 vCPUs (AMD EPYC, Intel Xeon).", "HSE06 relaxation in our DFT code (108 atoms): 17 s on one H100.", "HSE06 search for a lower electronic state in our DFT code, 2 runs (108 atoms): 35 to 84 s each on one H100.", "screened hybrid single point in our DFT code (108 atoms): 22 s on one H200.", "screened hybrid single point with a search for a lower electronic state in our DFT code, 3 runs (108 atoms): 34 to 82 s each on one H100.", "rev-vdW-DF2 single point in our DFT code (108 atoms): 21 s on 16 vCPUs (AMD EPYC).", "rev-vdW-DF2 relaxation with a search for a lower electronic state in our DFT code, 5 runs (108 atoms): 37 to 150 s each on 16 vCPUs (AMD EPYC).", "HSE06 search for a lower electronic state in our DFT code, 3 runs (108 atoms): 28 to 38 s each on one H200.", "r²SCAN+rVV10 search for a lower electronic state in our DFT code, 3 runs (108 atoms): 93 to 199 s each on 16 vCPUs (AMD EPYC).", "r²SCAN+rVV10 spin–orbit single point in our DFT code (108 atoms): 10 s on one H200.", "r²SCAN+rVV10 spin–orbit single point with a search for a lower electronic state in our DFT code, 3 runs (108 atoms): 18 to 32 s each on one H200.", "r²SCAN+rVV10 single point in our DFT code (243 atoms): 14 s on one H200.", "r²SCAN+rVV10 relaxation in our DFT code, 3 runs (243 atoms): 16 to 24 s each on one H200.", "screened hybrid single point with a search for a lower electronic state in our DFT code, 2 runs (108 atoms): 37 to 67 s each on one H200."]}